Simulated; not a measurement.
{"formula": "YNiIn4", "space_group": "Cmcm", "property": "Bader charges", "method": {"name": "r²SCAN, with Bader's analysis of the density", "program": "our DFT code", "known_error": "In our tests on over 100 crystals, our DFT code's and VASP's mean charges of an element differed by 0.01 e in the median, and by about 0.3 e at most, in perchlorates, where our DFT code's match a calculation with all the electrons."}, "notes": ["Sites are numbered by element in the order of the structure's list, and are given only where an element's atoms differ by 0.05 e or more.", "A Bader charge is not an oxidation state: in a salt it's usually smaller, and in an alloy it also counts how the atoms share the space.", "Our own script averages the atoms' charges, and gives any maximum of the density on a bond between two like atoms of a non-metal or metalloid to those atoms.", "Electrons between the atoms, as in an electride, count as an atom's unless the density has a maximum there."], "values": {"mean_charges_e": {"Y": 1.6, "Ni": -0.73, "In": -0.22}, "charges_of_unlike_sites_e": {"In1": -0.37, "In2": -0.23, "In3": -0.13}, "mean_basin_volumes_Å3": {"Y": 17.8, "Ni": 16.6, "In": 24.0}}, "structure": {"cell": {"a": 4.366, "b": 16.377, "c": 7.305}, "sites": [["Y", "4c", 0, 0.3768, 0.25], ["Ni", "4c", 0, 0.7279, 0.25], ["In", "4a", 0, 0, 0], ["In", "4c", 0, 0.5715, 0.25], ["In", "8f", 0, 0.187, 0.0484]], "relaxed_in": "r²SCAN", "starting_structure": "a calculated one from the Open Quantum Materials Database"}, "ground_state": {"method": "r²SCAN", "program": "our DFT code", "energy_above_hull_meV_per_atom": 19, "magnetic_order": "none"}, "run_times": {"this_property": ["Our DFT code, r²SCAN single point with Bader charges (12 atoms, 360 k-points): 18 s on 16 vCPUs (AMD EPYC)."]}}